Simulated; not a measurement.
{"formula": "C5H6OS2", "space_group": "Pna2_1", "property": "spin–orbit splittings at the band edges", "method": {"name": "r²SCAN with spin–orbit coupling", "program": "dft", "known_error": "In our tests on 11 semiconductors with no atom heavier than tellurium, r²SCAN's split-off energies were typically 5% under the measured ones (in Carrier and Wei, arXiv:cond-mat/0403409), while its gaps are usually too narrow, and its spin splittings have had only one test against measurement (Sakano et al., arXiv:1205.3005)."}, "notes": ["The bands, and so the gap, were made self-consistent with spin–orbit coupling, with no atom moved.", "Coordinates of k are in the reciprocal axes of the conventional cell.", "The remaining notes are on the crystal's structure and ground state.", "In a crystal of molecules, the gap in r²SCAN+rVV10 was typically 35 to 45% narrower than by G₀W₀ in our tests."], "values": {"r²SCAN_gap_without_the_coupling_eV": 3.22, "r²SCAN_gap_with_the_coupling_eV": 3.22, "valence_top_at": "near k = (0, 0.31, 0)", "conduction_bottom_at": "Γ", "valence_spin_splitting_meV": 0, "conduction_spin_splitting_meV": 0, "conduction_spin_splitting_coefficient_α_eV_Å": "under 0.05"}, "structure": {"cell": {"a": 19.332, "b": 3.905, "c": 7.932}, "sites": [["C", "4a", 0.0336, 0.2113, 0], ["C", "4a", 0.064, 0.3633, 0.1605], ["C", "4a", 0.0782, 0.2609, 0.8581], ["C", "4a", 0.1376, 0.4337, 0.8966], ["C", "4a", 0.1715, 0.4365, 0.5617], ["H", "4a", 0.0305, 0.5688, 0.2055], ["H", "4a", 0.0658, 0.1622, 0.7341], ["H", "4a", 0.0677, 0.1727, 0.261], ["H", "4a", 0.1218, 0.5601, 0.5383], ["H", "4a", 0.1667, 0.1591, 0.5522], ["H", "4a", 0.2101, 0.5281, 0.4718], ["O", "4a", 0.0237, 0.9291, 0.5002], ["S", "4a", 0.1475, 0.5413, 0.1088], ["S", "4a", 0.2037, 0.5585, 0.7662]], "relaxed_in": "r²SCAN+rVV10", "starting_structure": "a measured one from the Crystallography Open Database"}, "ground_state": {"method": "r²SCAN+rVV10", "program": "dft", "energy_above_hull_meV_per_atom": 172, "magnetic_order": "none"}, "notes_on_the_results": {"notes": ["Without the coupling, neither edge is a threefold level that lies clear of the other bands, so no split-off energy is given.", "Spins at the valence edge: the band's two branches lie within 1 meV of each other. The edge is a valley away from the k-points at which time reversal makes them meet, so it has no linear coefficient.", "Spins at the conduction edge: the band's two branches lie within 1 meV of each other. Near Γ they have no splitting that is linear in k, or one with a coefficient under 0.05 eV Å.", "The remaining notes are on the crystal's structure and ground state.", "Its volume ends 6% smaller than in the measured structure from which it began. The calculation leaves out thermal and zero-point expansion.", "Another structure of this formula, in space group P2_1/c, made of separate C₅H₆OS₂ molecules whose atoms are bonded differently, lies 23 meV per atom below the crystal."]}, "run_times": {"this_property": ["r²SCAN single point (56 atoms, 16 k-points): 26 s on 4 vCPUs (Intel Xeon).", "r²SCAN single point (56 atoms, 64 k-points): 24 s on 16 vCPUs (Intel Xeon).", "r²SCAN single point with band energies, 2 runs (56 atoms, 16 k-points): 17 s (bands at 20 k-points) and 27 s (bands at 46 k-points) on 16 vCPUs (Intel Xeon).", "r²SCAN+SOC single point with band energies (56 atoms, 16 k-points, with a search for the band edges over many further k-points): 2.4 min on 16 vCPUs (Intel Xeon).", "Together these used 58 vCPU-minutes."]}}